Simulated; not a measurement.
{"material": "amorphous SiO₂/largely crystalline HfO₂ with an oxide layer of 75% P and 25% Al", "family": "dipole layers between amorphous silica and largely crystalline hafnia", "design": {"dopant": "P", "codopant": "Al", "share": 25}, "added_cations_1e14_per_cm2": {"Al": 1.81, "P": 5.44}, "method": "Learned potentials made this structure. NEP89 quenched the two films, and PET-MAD relaxed them, and then, with every mass set to 25 u, melted the middle of the stack at 5000 K, held it at 3200 K for 4.5 ps, cooled it to 1400 K in 9 ps and then to 100 K, and relaxed it. r²SCAN at 500 eV (PAW, Γ point, dipole correction) then relaxed it for up to 12 steps, towards 0.12 eV/Å. Atoms tagged 0 stayed where the potentials put them, and those tagged 2 moved as one body. The undoped stacks' and crystalline oxides' values were calculated beforehand in the DFT code, with the same PAW files. A threshold shift is the vacuum step of a blank, which is the same stack with a layer of HfO₂, less this stack's. In trials with P alone, no chain of bonds joined the silica to the hafnia in 3 of 16 cells. The shift of such a cell is that of two separate faces with the oxide between them, and not of a bonded gate stack.", "check_against_measurements": "This method missed its check: for six elements, differences between mean shifts were 0.32 V off, where 0.25 was allowed and predicting no change gives 0.44. That supports a large change's direction, and not its size. The other quantities are unchecked. Measured with Al alone, in other stacks: +40 mV for each 10¹⁴/cm² (Suarez-Segovia et al., IEEE Electron Device Letters), and +0.12 V for 0.56 nm of its oxide (Zheng et al., IEEE Transactions on Electron Devices, 2022). No measured shift was compared for P.", "limits": "There is no silicon channel, gate metal or fixed charge, and the layer was put at the interface by hand. The potentials have no explicit long-range electrostatics. PET-MAD's energies favour large dipoles more than r²SCAN's do, so it probably exaggerates differences between layers. The slab's free faces can set its gap. The melt's height is fixed by an assumed volume for each oxide, which the added thickness mostly repeats.", "note": "This is one small glass. Its step scatters from glass to glass by 0.6 to 1.2 V, depending on the layer, so only the mean of many is a prediction. A state's shares are as the DFT code divides it among the atoms, and another division would give other shares.", "zero_of_the_shifts": "The blank only adds HfO₂ to HfO₂, which should shift nothing, yet its vacuum step lies 0.26 ± 0.05 V from that of the stack with no layer, for an unknown cause. So the zero of these shifts is unsure by about that much, and those from the blank were mostly more negative than the measured ones.", "threshold_shift_of_all_cells_V": {"mean": -0.291, "standard_error": 0.093, "cells": 126, "mean_from_the_stack_with_no_layer": -0.027}, "r2SCAN": {"vacuum_step_hafnia_less_silica_eV": -0.519, "slab_gap_eV": 4.082, "highest_filled_state_shares": {"O": 0.94, "Si": 0.0, "Hf": 0.06, "P": 0.0, "Al": 0.0}, "lowest_empty_state_shares": {"O": 0.41, "Si": 0.0, "Hf": 0.58, "P": 0.01, "Al": 0.0}, "threshold_shift_V": -1.866, "largest_force_left_eV_per_angstrom": 0.651, "dopants": {"Al": {"effective_coordination_number": 4.67, "oxygen_bond_angstrom": 1.828, "share_of_its_oxygens_on_Si": 0.1, "share_of_its_oxygens_on_Hf": 0.3}, "P": {"effective_coordination_number": 3.9, "oxygen_bond_angstrom": 1.539, "share_of_its_oxygens_on_Si": 0.22, "share_of_its_oxygens_on_Hf": 0.48}}, "Si_O_Si_bridges": 44, "oxygens_on_one_Si": 8, "O_O_bonds": 0}, "structure_from_the_learned_potentials": {"cell_angstrom": [10.5, 10.5, 30.0], "elements": "O Si Si Si O O O Si O O O Si Si O Si O Si Si Si O Si O O Si O O O Si Si O O O O O Si O O Si O O Si O O O O Si O O Si O O O O Si O Si O O O Si Si O O Si O O O O O O O O Hf O O Hf O O O O Hf O O Hf Hf O Hf O O O Hf O Hf O O O O O Hf O Hf O O O Hf O O Hf O O Hf Hf O O Hf O O O O Hf Hf O O O O Hf O Hf O O Hf O O O Hf O O O Hf O Hf O O Hf O O P P O O Al O O P O O P O P P O O O O O O O O O Al", "tags": "11100011111001000110111001011001110001011000001100101011000001110010000121212211121221122211111221212111221211112122221122111122221211222222112111111111111111111111111111", "positions_angstrom": [[5.653, 3.71, 12.021], [5.315, 5.001, 10.989], [6.371, 7.314, 9.236], [1.159, 3.825, 6.024], [6.919, 7.622, 6.04], [6.469, 1.469, 6.261], [10.143, 4.025, 9.897], [8.886, 3.566, 10.822], [9.933, 10.414, 12.532], [7.669, 0.532, 11.218], [4.368, 8.267, 17.062], [8.874, 3.632, 6.35], [10.361, 4.846, 8.525], [3.744, 9.77, 14.094], [3.841, 4.795, 5.828], [1.033, 4.197, 7.611], [7.846, 0.888, 6.939], [7.116, 1.282, 9.868], [4.723, 9.93, 9.92], [4.77, 3.497, 5.429], [8.457, 5.607, 13.017], [9.915, 0.927, 10.071], [4.014, 9.986, 11.384], [8.081, 8.376, 6.924], [1.217, 0.791, 8.261], [8.505, 4.942, 11.572], [1.856, 8.238, 7.442], [4.77, 10.033, 12.817], [0.543, 10.45, 9.472], [8.982, 2.022, 6.643], [10.392, 9.069, 8.894], [6.465, 5.966, 10.205], [5.552, 8.529, 9.942], [5.139, 6.663, 14.557], [2.26, 1.358, 7.158], [3.602, 4.779, 7.427], [3.718, 9.927, 8.651], [9.2, 0.93, 11.532], [2.317, 4.683, 5.236], [7.629, 2.851, 10.029], [5.096, 2.71, 13.226], [7.567, 8.204, 8.483], [1.594, 2.268, 6.009], [10.159, 4.002, 5.398], [4.715, 6.122, 5.506], [6.066, 3.047, 6.312], [4.81, 6.188, 12.014], [5.556, 0.842, 9.814], [0.318, 7.854, 7.917], [0.245, 6.421, 8.691], [1.413, 10.095, 10.834], [8.157, 9.908, 6.382], [1.687, 1.126, 13.101], [4.162, 3.597, 8.37], [9.33, 2.493, 11.971], [5.668, 7.06, 13.133], [7.372, 3.883, 5.788], [3.384, 2.216, 7.97], [7.768, 0.681, 8.524], [3.17, 9.232, 7.275], [5.41, 7.195, 6.516], [4.322, 4.252, 9.886], [7.259, 6.633, 13.077], [1.06, 10.321, 12.418], [5.585, 6.609, 8.031], [2.811, 0.039, 6.382], [5.297, 1.072, 12.988], [9.612, 7.793, 6.796], [8.996, 4.578, 7.672], [4.389, 8.449, 6.584], [5.712, 3.369, 7.884], [5.703, 8.7, 12.887], [4.206, 0.028, 24.336], [6.824, 8.714, 16.926], [5.678, 0.029, 22.951], [2.439, 10.461, 20.512], [2.913, 8.786, 24.708], [8.198, 7.027, 22.756], [7.553, 4.257, 18.625], [7.555, 0.034, 19.136], [3.528, 0.119, 17.059], [8.201, 3.528, 22.758], [9.221, 1.925, 20.883], [4.206, 3.528, 24.338], [6.79, 5.281, 23.242], [4.073, 9.171, 20.336], [3.051, 6.999, 20.647], [5.673, 7.03, 22.948], [0.107, 1.778, 24.759], [0.106, 8.78, 24.761], [7.747, 3.41, 20.607], [9.362, 8.49, 20.785], [9.417, 4.992, 18.199], [4.096, 1.387, 20.624], [1.757, 8.639, 21.136], [2.952, 0.029, 22.75], [5.354, 8.777, 24.764], [2.422, 0.383, 18.543], [9.458, 3.528, 24.339], [0.232, 0.252, 19.945], [1.539, 5.283, 23.237], [2.984, 1.713, 16.029], [9.718, 4.074, 19.955], [1.807, 2.166, 20.931], [1.543, 1.78, 23.235], [0.422, 7.032, 22.946], [6.833, 8.998, 21.139], [6.793, 1.778, 23.244], [5.262, 0.12, 18.196], [6.833, 1.565, 21.18], [5.606, 0.054, 20.237], [7.871, 7.273, 20.518], [5.678, 3.53, 22.952], [7.243, 5.341, 21.122], [1.542, 8.781, 23.234], [0.427, 0.03, 22.945], [0.104, 5.28, 24.761], [5.351, 5.28, 24.764], [5.637, 6.302, 17.014], [3.612, 3.524, 20.742], [9.456, 7.029, 24.338], [8.204, 0.022, 22.758], [2.153, 5.214, 21.125], [9.901, 6.222, 13.664], [5.576, 3.389, 20.02], [0.223, 2.251, 19.695], [2.95, 3.531, 22.754], [9.461, 0.026, 24.338], [8.164, 5.281, 24.712], [8.167, 1.781, 24.713], [1.909, 2.419, 14.573], [2.91, 5.285, 24.708], [2.075, 9.634, 15.844], [3.379, 4.118, 18.644], [6.791, 8.779, 23.242], [2.946, 7.038, 22.752], [0.425, 3.531, 22.946], [2.914, 1.782, 24.707], [4.203, 7.031, 24.337], [5.354, 1.778, 24.764], [8.817, 10.359, 20.702], [2.744, 7.491, 14.818], [8.164, 8.778, 24.714], [5.598, 4.797, 18.658], [6.143, 7.506, 19.028], [0.753, 4.198, 14.488], [2.418, 5.197, 17.988], [9.993, 5.01, 14.713], [4.562, 5.674, 20.263], [8.882, 6.665, 18.884], [4.036, 6.753, 15.873], [9.807, 2.411, 17.785], [3.588, 3.062, 13.645], [5.808, 7.768, 17.561], [8.049, 2.744, 16.099], [1.481, 9.031, 13.365], [2.476, 8.944, 14.562], [5.721, 3.454, 16.914], [6.46, 2.568, 15.947], [9.299, 1.745, 16.484], [8.652, 0.4, 16.722], [6.147, 2.999, 14.49], [3.015, 5.457, 16.591], [1.042, 4.56, 18.003], [10.378, 1.798, 15.434], [8.645, 4.377, 14.139], [2.427, 6.545, 18.727], [6.204, 1.074, 16.117], [9.755, 5.412, 16.143], [6.992, 10.453, 17.434]]}, "structure_after_r2SCAN": {"cell_angstrom": [10.5, 10.5, 30.0], "elements": "O Si Si Si O O O Si O O O Si Si O Si O Si Si Si O Si O O Si O O O Si Si O O O O O Si O O Si O O Si O O O O Si O O Si O O O O Si O Si O O O Si Si O O Si O O O O O O O O Hf O O Hf O O O O Hf O O Hf Hf O Hf O O O Hf O Hf O O O O O Hf O Hf O O O Hf O O Hf O O Hf Hf O O Hf O O O O Hf Hf O O O O Hf O Hf O O Hf O O O Hf O O O Hf O Hf O O Hf O O P P O O Al O O P O O P O P P O O O O O O O O O Al", "tags": "11100011111001000110111001011001110001011000001100101011000001110010000121212211121221122211111221212111221211112122221122111122221211222222112111111111111111111111111111", "positions_angstrom": [[5.704, 3.769, 11.899], [5.303, 5.064, 10.935], [6.362, 7.341, 9.226], [1.159, 3.825, 6.024], [6.919, 7.622, 6.04], [6.469, 1.469, 6.261], [10.182, 4.004, 9.884], [8.892, 3.585, 10.787], [9.952, 10.458, 12.534], [7.673, 0.556, 11.208], [4.47, 8.442, 16.958], [8.874, 3.632, 6.35], [10.361, 4.846, 8.525], [3.801, 9.878, 14.071], [3.841, 4.795, 5.828], [1.033, 4.197, 7.611], [7.846, 0.888, 6.939], [7.12, 1.302, 9.859], [4.73, 9.964, 9.909], [4.77, 3.497, 5.429], [8.476, 5.699, 12.892], [9.918, 0.932, 10.072], [4.01, 10.036, 11.36], [8.081, 8.376, 6.924], [1.217, 0.791, 8.261], [8.517, 5.0, 11.459], [1.856, 8.238, 7.442], [4.801, 10.108, 12.776], [0.538, 10.454, 9.473], [8.982, 2.022, 6.643], [10.392, 9.069, 8.894], [6.476, 5.997, 10.176], [5.558, 8.566, 9.921], [5.157, 6.736, 14.478], [2.26, 1.358, 7.158], [3.602, 4.779, 7.427], [3.718, 9.927, 8.651], [9.202, 0.957, 11.533], [2.317, 4.683, 5.236], [7.642, 2.867, 9.988], [5.119, 2.788, 13.093], [7.567, 8.204, 8.483], [1.594, 2.268, 6.009], [10.159, 4.002, 5.398], [4.715, 6.122, 5.506], [6.066, 3.047, 6.312], [4.785, 6.255, 11.945], [5.557, 0.878, 9.787], [0.318, 7.854, 7.917], [0.245, 6.421, 8.691], [1.413, 10.092, 10.819], [8.157, 9.908, 6.382], [1.715, 1.21, 13.015], [4.162, 3.597, 8.37], [9.315, 2.526, 11.949], [5.668, 7.132, 13.054], [7.372, 3.883, 5.788], [3.384, 2.216, 7.97], [7.768, 0.681, 8.524], [3.17, 9.232, 7.275], [5.41, 7.195, 6.516], [4.292, 4.297, 9.859], [7.25, 6.688, 12.95], [1.077, 10.38, 12.4], [5.585, 6.609, 8.031], [2.811, 0.039, 6.382], [5.329, 1.152, 12.899], [9.612, 7.793, 6.796], [8.996, 4.578, 7.672], [4.389, 8.449, 6.584], [5.712, 3.369, 7.884], [5.725, 8.77, 12.815], [4.316, 0.15, 24.18], [6.842, 9.004, 16.541], [5.788, 0.151, 22.795], [2.5, 10.59, 20.364], [3.023, 8.908, 24.552], [8.308, 7.149, 22.6], [7.559, 4.325, 18.478], [7.613, 0.235, 18.931], [3.552, 0.392, 16.951], [8.311, 3.65, 22.602], [9.28, 2.031, 20.689], [4.316, 3.651, 24.182], [6.9, 5.403, 23.086], [4.116, 9.31, 20.091], [3.225, 7.206, 20.436], [5.783, 7.152, 22.792], [0.217, 1.9, 24.603], [0.216, 8.902, 24.605], [7.817, 3.551, 20.447], [9.418, 8.607, 20.548], [9.441, 5.058, 18.024], [4.152, 1.46, 20.481], [1.858, 8.753, 20.972], [3.062, 0.152, 22.594], [5.464, 8.899, 24.608], [2.438, 0.689, 18.417], [9.568, 3.65, 24.183], [0.291, 0.344, 19.772], [1.649, 5.405, 23.081], [2.993, 1.961, 15.904], [9.8, 4.17, 19.769], [1.825, 2.254, 20.808], [1.653, 1.903, 23.079], [0.532, 7.154, 22.79], [6.935, 9.184, 21.0], [6.903, 1.901, 23.088], [5.308, 0.361, 18.017], [6.878, 1.718, 20.993], [5.69, 0.172, 20.044], [7.921, 7.407, 20.314], [5.788, 3.652, 22.795], [7.328, 5.479, 20.967], [1.652, 8.903, 23.078], [0.537, 0.152, 22.789], [0.214, 5.402, 24.605], [5.461, 5.402, 24.608], [5.861, 6.565, 16.941], [3.602, 3.55, 20.615], [9.566, 7.151, 24.182], [8.314, 0.145, 22.602], [2.513, 5.316, 20.964], [9.908, 6.367, 13.493], [5.538, 3.662, 19.984], [0.284, 2.313, 19.504], [3.06, 3.653, 22.598], [9.57, 0.149, 24.181], [8.274, 5.403, 24.556], [8.277, 1.903, 24.557], [1.923, 2.584, 14.416], [3.02, 5.407, 24.552], [2.099, 9.865, 15.773], [3.389, 4.265, 18.595], [6.901, 8.901, 23.085], [3.056, 7.16, 22.596], [0.535, 3.653, 22.79], [3.024, 1.904, 24.551], [4.313, 7.153, 24.18], [5.464, 1.901, 24.608], [8.861, 10.475, 20.535], [2.798, 7.65, 14.871], [8.274, 8.9, 24.558], [5.566, 4.877, 18.43], [6.464, 8.144, 18.798], [0.846, 4.399, 14.292], [2.438, 5.344, 17.913], [10.059, 5.162, 14.547], [4.783, 6.252, 19.648], [8.898, 6.715, 18.696], [4.161, 6.94, 15.865], [9.814, 2.583, 17.605], [3.608, 3.164, 13.461], [5.975, 8.064, 17.382], [8.064, 2.945, 15.946], [1.545, 9.11, 13.341], [2.516, 9.082, 14.559], [5.708, 3.614, 16.703], [6.489, 2.734, 15.766], [9.319, 1.941, 16.293], [8.695, 0.586, 16.486], [6.183, 3.16, 14.312], [3.196, 5.634, 16.592], [1.1, 4.651, 17.764], [10.39, 2.041, 15.236], [8.722, 4.478, 14.0], [2.313, 6.665, 18.659], [6.238, 1.249, 15.919], [9.83, 5.568, 15.974], [7.048, 10.654, 17.229]]}, "run_times": ["melt and quench of 2 cells with the learned potential PET-MAD, 64 runs (170 atoms): 2,314 to 6,516 s each on 4 vCPUs (AMD EPYC, Intel Xeon).", "r²SCAN relaxation, 128 runs (170 atoms): 113 to 1,440 s each on 16 vCPUs (AMD EPYC, Intel Xeon).", "HSE06 single point, 3 runs (170 atoms): 576 to 967 s each on 16 vCPUs (AMD EPYC, Intel Xeon)."]}